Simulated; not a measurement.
{"formula": "Ni2Pt5Ga", "space_group": "Pbam", "property": "magnetic ground state among collinear orders", "method": {"name": "r²SCAN", "program": "dft", "known_error": "On metals of V to Ni other than oxides and halides in our tests, it told rightly whether a magnet has a net moment or is an antiferromagnet in 82 of 96, made strong magnets' net moments 14% too large on average, and gave moments to 13 of 22 that have no magnetic order. Its competing phases and elements may have used any of our builds. Put on one zero, their energies agreed within 0.13 meV per atom in nine of ten, but about one magnetic run in fifty ended in another state."}, "notes": ["The moments are spins alone, and a site's is that within a sphere whose radius is about 0.4 of its atom's shortest bond.", "A label such as Pt2 counts that element's sites, in the structure's order.", "The values with spin–orbit coupling rest on a further run, with no atom moved and the spins started along c. All the others leave it out.", "Plain r²SCAN's moments in the antiferromagnetic metals that we tested were about right where the measured ones are large, but 1 to 2 μB too high where those are about 2 μB or less. Plain r²SCAN also gives moments, small or large, to many metals that have no magnetic order."], "caution": "Some of these results are doubtful; see the notes after them.", "structure": {"cell": {"a": 5.42, "b": 10.656, "c": 3.904}, "sites": [["Ni", "4g", 0.2166, 0.1324, 0], ["Pt", "2b", 0, 0, 0.5], ["Pt", "4g", 0.2206, 0.3857, 0], ["Pt", "4h", 0.0412, 0.7406, 0.5], ["Ga", "2d", 0, 0.5, 0.5]], "relaxed_in": "r²SCAN", "starting_structure": "a calculated one from the Alexandria database"}, "values": {"magnetic_order": "antiferromagnetic", "kind_of_order_is_decided_in_this_method": true, "net_moment_μB_per_formula_unit": 0.0, "site_moments_μB": {"Ni": [1.01, -1.01], "Pt2": [0.07, -0.07, 0.02, -0.02], "Pt3": [0.13, -0.13]}, "with_spin_orbit": {"sizes_of_spin_moments_μB": {"Ni": 0.95}}, "without_it_on_the_same_k_points": {"sizes_of_spin_moments_μB": {"Ni": 1.01}}, "list_of_orders": [{"order": "the ground state's order (spins opposed in 2/3 of the Ni–Ni pairs at 3.68 Å and none at 3.91 Å)", "energy_meV_per_magnetic_atom": -10.7}, {"order": "parallel spins", "energy_meV_per_magnetic_atom": 0}, {"order": "spins opposed in 1/3 of the Ni–Ni pairs at 3.68 Å and none at 3.91 Å", "energy_meV_per_magnetic_atom": 0.8}, {"order": "spins opposed in 1/3 of the Ni–Ni pairs at 3.68 Å and all at 3.91 Å", "energy_meV_per_magnetic_atom": 5.4}, {"order": "spins opposed in all of the Ni–Ni pairs at 3.68 Å and all at 3.91 Å", "energy_meV_per_magnetic_atom": 12.5}]}, "ground_state": {"method": "r²SCAN", "program": "dft", "energy_above_hull_meV_per_atom": 22}, "notes_on_the_results": {"notes": ["By their coarse meshes of k-points, the list's energies can be several meV off.", "Spins are opposed in all of the Ni–Ni pairs at 3.67 Å and in half at 3.69 Å.", "This is the lowest state found from 15 collinear starts. The list's distances and energies, per Ni, are from rougher runs with fewer k-points, on the structure relaxed from parallel spins. With the two compared states relaxed and with the full k-points, this state lies 10.3 meV per Ni below parallel spins. The list leaves out further states, from +9.0 up."]}}